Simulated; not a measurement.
{"formula": "AgAl3As2Te2", "space_group": "P-4m2", "property": "point defect", "of": {"defect": "Te on As's site"}, "method": {"name": "r²SCAN+rVV10 supercell at one k-point, searched from several starting structures in PBEsol, corrected for its size, and set against HSE06's band edges", "program": "VASP 6.6.1, with our DFT code for the band edges and the permittivity, and pydefect 0.10.1 for the correction"}, "notes": ["Charges from +1 to −1 were calculated, in a supercell of 64 atoms whose images lie 11.7 Å apart. There, at one mean-value k-point, away from Γ, VASP relaxed twelve defect structures with PBEsol, and then, with r²SCAN+rVV10, the best at each charge that the defect held. A relaxation stops, often at its first step in the second functional, once it is predicted to gain under 4 meV more in the first or 8 meV in the second, and that gain is counted. One that runs out of steps may have up to 50 meV left. The size correction (after Kumagai and Oba) uses a static permittivity of 9.8.", "Only the nearest neighbours are listed, so longer bonds may be left out.", "The remaining notes are on the crystal's structure and ground state.", "r²SCAN+rVV10 puts Cu's and Ag's filled d levels too high, so such a compound's gap is typically 0.6 to 1.1 eV too narrow, and can close."], "caution": "Some of these results are doubtful; see the notes after them.", "structure": {"cell": {"a": 4.123, "c": 12.369}, "sites": [["Ag", "1a", 0, 0, 0], ["Al", "1d", 0, 0, 0.5], ["Al", "2f", 0.5, 0.5, 0.2775], ["As", "2g", 0, 0.5, 0.3886], ["Te", "2g", 0, 0.5, 0.8522]], "relaxed_in": "r²SCAN+rVV10", "starting_structure": "a calculated one, made by putting other elements into a structure from the Materials Project or the Crystallography Open Database and relaxing it with the learned potential PET-OMat"}, "values": {"host_band_gap_eV": 1.53, "stable_charges": [1, -1], "transition_levels": [{"charges": "+1/-1", "above_valence_band_eV": 1.36, "below_conduction_band_eV": 0.17}], "formation_energy_with_fermi_level_at_valence_band_top_eV": {"+1": -0.07, "-1": 2.65}, "formation_energy_with_fermi_level_in_mid_gap_eV": 0.69, "growth_for_these_energies": {"favours_the_defect": "most", "chemical_potentials_from_elements_at_0_K_eV": {"Te": -0.55, "As": -0.73}, "in_equilibrium_with": ["the phases into which the crystal would decompose, in its place", "elemental Ag", "solid AlAs from the Materials Project", "solid AgAlTe₂ from the Materials Project", "solid Al₂Te₃ from the Materials Project"]}, "opposite_growth": {"chemical_potentials_from_elements_at_0_K_eV": {"Te": -0.17, "As": 0.0}, "in_equilibrium_with": ["the phases into which the crystal would decompose, in its place", "elemental As", "solid AlAs from the Materials Project", "solid AgAlTe₂ from the Materials Project", "solid Ag₂Te from the Materials Project"], "adds_to_formation_energy_eV": 0.35}}, "ground_state": {"method": "r²SCAN+rVV10", "program": "our DFT code", "energy_above_hull_meV_per_atom": 32, "magnetic_order": "none"}, "notes_on_the_results": {"notes": ["Aligned by the mean electrostatic potential, HSE06's valence-band top lies 0.30 eV below r²SCAN+rVV10's, and its conduction-band bottom 0.13 eV above r²SCAN+rVV10's, whose gap is 1.10 eV with the supercell's settings. These values leave out spin–orbit coupling, which narrows the ground state's gap by 0.03 eV. Unless it is said below, a deep level stays put while those edges move, so its depth changes by that edge's shift.", "The level (+1/−1) takes more than one electron at once (negative U), and there the charge 0 lies 0.12 eV higher by a hydrogen-like estimate.", "At a charge of +1, it has 4 Al at 2.71 Å, where As had 4 Al at 2.48 Å. At a charge of −1, it has 3 Al at 2.66 Å, where As had 4 Al at 2.48 Å (of which 1 Al is now 3.61 Å away), and one Al atom has moved 1.2 Å away from the defect's site.", "These energies put the crystal 32 meV per atom above its competing phases of other formulas, so it is taken as level with them, which narrows the chemical potentials' range or fixes them.", "With the Fermi level less than 0.07 eV above the valence-band top its energy is below zero, so it would form until it had pushed the Fermi level back."], "on_the_method": {"known_error": "This sort of defect wasn't checked systematically, but donors' levels deeper than 0.1 eV were 0.4 eV from measured ones on average, and anion vacancies' 0.6 eV; formation energies were 0.5 eV off for Schottky and Frenkel pairs, nearly all in halides, and a like calculation of neutral oxygen vacancies was 0.8 eV off."}}, "run_times": {"this_property": ["Our DFT code, r²SCAN single point, 2 runs (8 atoms): 10 s (50 k-points) and 10 s (243 k-points) on 4 vCPUs.", "Our DFT code, r²SCAN single point with band energies, 2 runs (8 atoms, 50 k-points): 9 s (bands at 10 k-points) and 12 s (bands at 42 k-points) on 4 vCPUs (AMD EPYC).", "Our DFT code, HSE06 single point with band energies (8 atoms, 147 k-points, bands at 3 k-points): 1.8 min on 16 vCPUs (AMD EPYC).", "Our DFT code, r²SCAN single point with band energies (8 atoms, 147 k-points, bands at 4 k-points): 8 s on 4 vCPUs (AMD EPYC).", "Our DFT code, r²SCAN DFPT Γ-point phonons, permittivity and Born charges with their ground state (8 atoms, 128 k-points, 432-point k-mesh for the density and further k-points of its own for the field's response): 54 s on 16 vCPUs (AMD EPYC).", "pydefect, finite-size charge corrections, 11 runs: 2 to 3 s each on 4 vCPUs (AMD EPYC), summing to 24 s.", "Its runs, timed or not, include those on the perfect crystal, and any on an element, but not those behind its hull of competing phases."]}}